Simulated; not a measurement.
{"formula": "BeSe", "space_group": "P6_3mc", "property": "Pockels effect", "method": {"name": "r²SCAN perturbation theory for χ⁽²⁾, the Raman tensors, the Born charges and the vibrations at Γ, in a clamped cell at 0 K and at low optical frequency", "program": "The DFT code for χ⁽²⁾, the Raman tensors and the refractive indices for the vibrations, the Born charges and the clamped permittivity for the crystal's structure, with our own scripts for combining those by Veithen, Gonze and Ghosez's formula", "known_error": "In our tests on ten bulk crystals with gaps over 1.5 eV in r²SCAN, a main entry was typically 16% from the measured one and 0.6 to 1.3 times it, but three or four times off against films of AlN and GaN, and other entries were rougher."}, "notes": ["r is in Voigt's notation, with x along a and z along c. Symmetry gives the entries that aren't listed, and all change sign in the inverted crystal.", "Each largest value is over all polarisations of the light and directions of the field. The field's sense, which isn't given, is the one that makes r positive, and its parts' signs follow that.", "A field E changes the refractive index n by −n³rE/2.", "The remaining notes are on the crystal's structure and ground state.", "The gap in r²SCAN is typically 20 to 30% too narrow, by our tests."], "structure": {"cell": {"a": 3.64, "c": 6.004}, "sites": [["Be", "2b", "1/3", "2/3", 0], ["Se", "2b", "1/3", "2/3", 0.3738]], "relaxed_in": "r²SCAN", "starting_structure": "a calculated one from the Alexandria database"}, "values": {"largest_r_pm_per_V": 0.41, "largest_n3r_pm_per_V": 5.45, "largest_n3r_over_the_permittivity_along_the_field_pm_per_V": 0.71, "of_the_largest_r": {"light_polarised": "along c", "field": "along c", "electrons_part_pm_per_V": -0.72, "ions_part_pm_per_V": 1.12, "clamped_permittivity_along_the_field": 7.67, "vibrations_that_give_most": [{"frequency_cm-1": 492, "part_pm_per_V": 1.12, "kinetic_energy": "90% on Be and 10% on Se"}]}, "r_pm_per_V": {"r33": 0.41, "r13": -0.22, "r51": -0.16}, "electrons_parts_pm_per_V": {"r33": -0.72, "r13": 0.2, "r51": 0.19}, "ions_parts_pm_per_V": {"r33": 1.12, "r13": -0.42, "r51": -0.35}, "refractive_indices_for_light_polarised": {"across c": 2.351, "along c": 2.378}}, "ground_state": {"method": "r²SCAN", "program": "dft", "energy_above_hull_meV_per_atom": 7, "magnetic_order": "none"}, "notes_on_the_results": {"notes": ["The electrons' response keeps r²SCAN's own gap, which is about 3.9 eV on its k-mesh, though a mesh can miss the band edges. The cell is clamped, as above its acoustic resonances, so the part that a piezoelectric strain adds is left out.", "The product n³r is largest for about the same light and field as r.", "The ratio of n³r to the clamped permittivity along the field is largest for about the same light and field as r.", "The structure was relaxed with older ones. The vibrations and the Born charges have the older ones too.", "The remaining notes are on the crystal's structure and ground state.", "The crystal lies 7 meV per atom above another structure of this formula, one from the Materials Project in space group F-43m."]}, "run_times": {"this_property": ["r²SCAN DFPT Γ-point phonons, permittivity and Born charges with their ground state (4 atoms, 196 k-points, further k-points of its own for the field's response): 19 s on 4 vCPUs (AMD EPYC).", "r²SCAN DFPT Raman tensors and χ⁽²⁾ with their ground state (4 atoms, 75 k-points, further k-points of its own for the field's response): 30 s on 16 vCPUs (Intel Xeon).", "Together these used 9.4 vCPU-minutes."]}}